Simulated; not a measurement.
{"formula": "Na2S", "space_group": "P6_3/mmc", "property": "effective masses", "method": {"name": "r²SCAN without spin–orbit coupling or phonons, as the bare bands' conductivity masses, averaged over each edge's carriers at 300 K", "program": "The DFT code and BoltzTraP2 26.3.1", "known_error": "In our tests against HSE06 with spin–orbit coupling, r²SCAN's mean masses were 8% off for the electrons of 12 semiconductors and 13% off for the holes of nine, which were mostly too light."}, "notes": ["A carrier's mass is the harmonic mean over directions.", "The distance to the next band is the least at one k-point, among the states within 0.1 eV of the edge.", "The remaining notes are on the crystal's structure and ground state.", "A real form can lie above another if it is made at high pressure or temperature. DFT can also misrank two forms, as r²SCAN puts rutile above anatase, and hcp Co above bcc.", "The gap in r²SCAN is typically 20 to 30% too narrow, by our tests."], "structure": {"cell": {"a": 4.629, "c": 6.498}, "sites": [["Na", "2a", 0, 0, 0], ["Na", "2c", "1/3", "2/3", 0.25], ["S", "2d", "1/3", "2/3", 0.75]], "relaxed_in": "r²SCAN", "starting_structure": "a calculated one from the Materials Project"}, "values": {"electron_mass_mₑ": 0.28, "electron_masses_by_direction_mₑ": {"in the ab plane": 0.28, "along c": 0.29}, "electron_density_of_states_mass_mₑ": 0.27, "effective_density_of_conduction_states_at_300_K_per_cm3": 3.6e+18, "conduction_bottom_at": "Γ", "distance_to_the_next_conduction_band_eV": 1.74, "hole_mass_mₑ": 0.78, "hole_masses_by_direction_mₑ": {"in the ab plane": 1.9, "along c": 0.36}, "hole_density_of_states_mass_mₑ": 1.0, "effective_density_of_valence_states_at_300_K_per_cm3": 2.6e+19, "valence_top_at": "Γ", "distance_to_the_next_valence_band_eV": 0.67}, "ground_state": {"method": "r²SCAN", "program": "dft", "energy_above_hull_meV_per_atom": 97, "magnetic_order": "none"}, "notes_on_the_results": {"notes": ["The remaining notes are on the crystal's structure and ground state.", "The crystal lies 97 meV per atom above another structure of this formula, a measured one (COD 4344366) in space group Fm-3m."]}, "run_times": {"this_property": ["r²SCAN single point with band energies, 6 runs (6 atoms, 100 k-points): from 6 s (bands at 48 k-points) to 10 s (bands at 320 k-points) on 4 vCPUs, summing to 43 s.", "BoltzTraP2, band interpolation and Boltzmann transport (6 atoms, 2 bands, 141 irreducible k-points): 14 s on 4 vCPUs (AMD EPYC).", "Together these used 3.8 vCPU-minutes."]}}